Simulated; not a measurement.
{"formula": "CoPt", "space_group": "Cmcm", "property": "electric field gradients and quadrupole couplings", "method": {"name": "r²SCAN", "program": "dft", "known_error": "These runs use the DFT code's usual PAW data, as the ground state did."}, "notes": ["The gradients are for atoms at rest. Vzz is the tensor's principal value of largest size. A coupling is the size of eQVzz/h, for the isotope's tabulated quadrupole moment Q (Stone, IAEA, INDC(NDS)-0833, 2021).", "Spin–orbit coupling is left out, which can move the gradients at and beside Pt. In our tests it moved some heavy elements' by next to nothing, and Bi's in Bi₂Se₃ by over half.", "We haven't compared a gradient at Pt with measurement, so the known error doesn't cover it.", "The gradients are those of the magnetic state, whose order, uneven filling of the orbitals or slight distortion can give a site a gradient or an asymmetry that the structure's symmetry forbids. Where it makes a site's atoms differ, the largest is given. An NQR line leaves out the hyperfine field of that order, which would split it.", "The remaining notes are on the crystal's structure and ground state.", "r²SCAN puts the magnetic metals Cr, Fe and Co too low in energy beside many of their compounds, so one that has been made can seem unstable, most of all where that element is among its competing phases.", "r²SCAN can give a metal moments that are too large, or that the real one lacks, and can choose the wrong order."], "caution": "Some of these results are doubtful; see the notes after them.", "values": {"sites": {"Co": {"Vzz_1e21_V_per_m2": 2.61, "asymmetry": 0.88, "isotope": "59Co", "quadrupole_coupling_size_MHz": 26.5, "highest_NQR_line_MHz": 5.2}, "Pt": {"Vzz_1e21_V_per_m2": -8.18, "asymmetry": 0.06, "Vzz_axis": "along a (towards a neighbouring Pt)"}}}, "structure": {"cell": {"a": 2.682, "b": 9.805, "c": 4.053}, "sites": [["Co", "4c", 0, 0.0648, 0.25], ["Pt", "4c", 0, 0.3307, 0.25]], "relaxed_in": "r²SCAN", "starting_structure": "a calculated one from the Alexandria database"}, "ground_state": {"method": "r²SCAN", "program": "dft", "energy_above_hull_meV_per_atom": 24, "magnetic_order": "ferromagnetic"}, "notes_on_the_results": {"notes": ["By Löwdin's projections in the DFT code, Pt's d orbitals hold 9.04 electrons, and dxy + dx²−y² − (dxz + dyz)/2 − dz² is +0.03, with z along the axis of Vzz. These counts move charge from anions to cations, so they compare only between sites with like neighbours, and to about 0.03 electron. A positive imbalance makes Vzz more positive, but uneven p orbitals, which aren't counted, often outweigh it.", "The gradient at Pt is what is left of large parts that cancel.", "At Co, a coarser mesh of k-points may change the gradient by up to a quarter, or by 0.04 × 10²¹ V/m² where it is small.", "Where the asymmetry is near 1, Vzz's sign and axis say little.", "The remaining notes are on the crystal's structure and ground state.", "Another structure of this formula, a measured one (COD 1525472) in space group P4/mmm, lies 22 meV per atom below the crystal."]}, "run_times": {"this_property": ["r²SCAN single point with electric field gradients (4 atoms, 18,900 k-points, spin-polarised): 3.6 min on 16 vCPUs (Intel Xeon).", "r²SCAN single point with electric field gradients on a coarser k-mesh as a check (4 atoms, 7,260 k-points, spin-polarised): 73 s on 16 vCPUs (Intel Xeon).", "r²SCAN single point (4 atoms, 3,888 k-points, spin-polarised): 56 s on 16 vCPUs (AMD EPYC).", "Together these used 92 vCPU-minutes."]}}